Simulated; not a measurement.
{"material": "AlP₀.₀₆₂₅Sb₀.₉₃₇₅/CdS₀.₄₃₇₅Se₀.₅₆₂₅ on GaSb(110)", "family": "junctions between semiconductors of different families", "design": {"substrate": "GaSb", "face": "110", "first": "AlP0.0625Sb0.9375", "second": "CdS0.4375Se0.5625"}, "junction": "AlP₀.₀₆₂₅Sb₀.₉₃₇₅/CdS₀.₄₃₇₅Se₀.₅₆₂₅ on GaSb(110)", "substrate": "GaSb", "face": "110", "method": "VASP. Each layer is strained to the substrate's lattice and relaxed in r²SCAN+rVV10. Its band edges are HSE06's, plus the shift that spin–orbit coupling gives the valence edge in r²SCAN. A superlattice of the two, relaxed in r²SCAN, lines them up. An alloy's conduction edge is the centre of its lowest unfolded valley. Its valence edge comes from the centre of its cell's three top levels, split again by the standard three-band formula, with its parents' calculated splitting under this strain and the cell's own strength of spin–orbit coupling.", "check_against_measurements": {"summary": "Against 14 measured junctions between families, the barrier for holes missed by 0.38 eV on average and by up to 0.75. Ten have germanium or its tin alloy as one side, six of them from one laboratory, and all ten steps came out too large in size. Only two join a III–V to a II–VI, and both came out about 0.2 eV too small. The other two, with silicon and copper chloride, came out 0.6 eV too small, and silicon-rich layers were left out of these rules after that was seen. Ten were measured on (001), where the offset depends on the interface's make-up, and all were calculated on (110). Barriers for electrons missed by 0.34 on average, their changes were no better than predicting none, and the gaps weren't scored.", "properties": {"barrier for holes": {"bar": "missed, with values 0.38 eV off on average against a bar of 0.34, though its error in a change is 0.17 where predicting no change has 0.49", "least_change_taken_as_resolved": "0.65 eV"}}, "failed": {"barrier for electrons": "an error in a change of 0.34 eV, against a bar of 0.17 and 0.33 for predicting no change"}}, "limits": "The atoms are at rest and the interfaces abrupt. Each layer is taken as coherent and uniform, whether or not it could be grown so. This method's gaps are mostly too small, by up to about 0.3 eV in cubic III–V compounds, 0.5 in cubic II–VI ones and 0.9 in ZnO, so it can close a narrow gap that is really open. Real interfaces between families mix and dope each other, which is left out. Against the centre of the top levels in cells of 256 atoms, in r²SCAN without spin–orbit coupling, an alloy's valence edge was mostly within 0.04 eV, but up to 0.12 too low in alloys of very unlike anions, whose highest, partly localised level lay up to 0.18 above it. The small cell also mixes the valleys, so the conduction edge can lie 0.3 eV above the cell's lowest level, and is then uncertain by about 0.1.", "definition": "A barrier is the step in energy that a carrier meets in passing from the first layer into the second, as the mean of the superlattice's two interfaces. For electrons it is the second layer's conduction edge less the first's, and for holes the first layer's valence edge less the second's.", "barriers_eV": {"HSE06": {"electrons": -1.275, "holes": 1.181}, "HSE06 with spin–orbit coupling": {"electrons": -1.275, "holes": 1.327}}, "alignment_as_calculated": "of type II, with electrons in the second layer and holes in the first, whose edges lie 0.19 eV apart (within the method's error of touching)", "first_layer": {"material": "AlP0.0625Sb0.9375", "cell": "one special quasirandom structure of 32 atoms", "unstrained_a_by_Vegards_law_A": 6.121, "mean_strain_in_plane_percent": -0.2, "strain_along_growth_axis_percent": 0.11, "mean_tensile_stress_in_plane_GPa": -0.2, "mean_bond_lengths_A": {"Al–P": 2.446, "Al–Sb": 2.663}, "band_gap_eV": {"HSE06": 1.662, "HSE06 with spin–orbit coupling": 1.468}, "HSE06_valleys_above_conduction_edge_eV": {"Δ": [0.04, 0.04, 0.0], "X": [0.04, 0.04, 0.01], "L": [0.26, 0.26, 0.24, 0.24], "Γ": [0.58]}, "splitting_of_top_two_valence_bands_from_its_parents_under_this_strain_eV": 0.017, "small_cells_own_highest_level_above_the_valence_edge_eV": 0.0, "structure_before_relaxing": {"cell_A": [[8.639, 0.0, 0.0], [0.0, 12.218, 0.0], [0.0, 0.0, 8.667]], "symbols": ["Al", "P", "Al", "Sb", "Al", "Sb", "Al", "Sb", "Al", "Sb", "Al", "Sb", "Al", "Sb", "Al", "Sb", "Al", "Sb", "Al", "Sb", "Al", "Sb", "Al", "Sb", "Al", "Sb", "Al", "Sb", "Al", "Sb", "Al", "Sb"], "positions_A": [[0.0, 0.0, 1.083], [0.0, 1.527, 3.25], [2.16, 3.054, 3.25], [2.16, 4.582, 1.083], [0.0, 0.0, 5.417], [0.0, 1.527, 7.583], [2.16, 3.054, 7.583], [2.16, 4.582, 5.417], [0.0, 6.109, 1.083], [0.0, 7.636, 3.25], [2.16, 9.164, 3.25], [2.16, 10.691, 1.083], [0.0, 6.109, 5.417], [0.0, 7.636, 7.583], [2.16, 9.164, 7.583], [2.16, 10.691, 5.417], [4.32, 0.0, 1.083], [4.32, 1.527, 3.25], [6.48, 3.054, 3.25], [6.48, 4.582, 1.083], [4.32, 0.0, 5.417], [4.32, 1.527, 7.583], [6.48, 3.054, 7.583], [6.48, 4.582, 5.417], [4.32, 6.109, 1.083], [4.32, 7.636, 3.25], [6.48, 9.164, 3.25], [6.48, 10.691, 1.083], [4.32, 6.109, 5.417], [4.32, 7.636, 7.583], [6.48, 9.164, 7.583], [6.48, 10.691, 5.417]]}, "structure_after_relaxing": {"cell_A": [[8.639, 0.0, 0.0], [0.0, 12.218, 0.0], [0.0, 0.0, 8.666]], "symbols": ["Al", "P", "Al", "Sb", "Al", "Sb", "Al", "Sb", "Al", "Sb", "Al", "Sb", "Al", "Sb", "Al", "Sb", "Al", "Sb", "Al", "Sb", "Al", "Sb", "Al", "Sb", "Al", "Sb", "Al", "Sb", "Al", "Sb", "Al", "Sb"], "positions_A": [[0.0, 0.131, 1.24], [0.0, 1.527, 3.25], [2.004, 2.926, 3.25], [2.135, 4.535, 1.115], [-0.0, 0.131, 5.26], [-0.0, 1.51, 7.583], [2.15, 3.054, 7.583], [2.135, 4.535, 5.384], [-0.0, 6.105, 1.083], [0.0, 7.635, 3.25], [2.16, 9.17, 3.25], [2.128, 10.735, 1.108], [0.0, 6.105, 5.416], [-0.0, 7.637, 7.583], [2.137, 9.206, 7.583], [2.128, 10.735, 5.391], [4.32, 0.003, 1.093], [4.32, 1.541, 3.25], [6.636, 2.926, 3.25], [6.504, 4.535, 1.115], [4.32, 0.003, 5.407], [4.32, 1.526, 7.583], [6.49, 3.054, 7.583], [6.504, 4.535, 5.384], [4.32, 6.069, 1.105], [4.32, 7.632, 3.25], [6.479, 9.17, 3.25], [6.512, 10.735, 1.108], [4.32, 6.069, 5.394], [4.32, 7.635, 7.583], [6.502, 9.206, 7.583], [6.512, 10.735, 5.391]]}}, "second_layer": {"material": "CdS0.4375Se0.5625", "cell": "one special quasirandom structure of 32 atoms", "unstrained_a_by_Vegards_law_A": 6.005, "mean_strain_in_plane_percent": 1.73, "strain_along_growth_axis_percent": -1.81, "mean_tensile_stress_in_plane_GPa": 1.5, "mean_bond_lengths_A": {"Cd–S": 2.564, "Cd–Se": 2.657}, "band_gap_eV": {"HSE06": 1.569, "HSE06 with spin–orbit coupling": 1.52}, "HSE06_valleys_above_conduction_edge_eV": {"Γ": [0.0], "L": [1.82, 1.81, 2.02, 2.02], "X": [2.47, 2.47, 2.42], "Δ": [2.57, 2.57, 2.51]}, "splitting_of_top_two_valence_bands_from_its_parents_under_this_strain_eV": 0.114, "small_cells_own_highest_level_above_the_valence_edge_eV": 0.008, "structure_before_relaxing": {"cell_A": [[8.639, 0.0, 0.0], [0.0, 12.218, 0.0], [0.0, 0.0, 8.405]], "symbols": ["Cd", "S", "Cd", "S", "Cd", "Se", "Cd", "Se", "Cd", "S", "Cd", "S", "Cd", "Se", "Cd", "S", "Cd", "Se", "Cd", "Se", "Cd", "Se", "Cd", "Se", "Cd", "S", "Cd", "S", "Cd", "Se", "Cd", "Se"], "positions_A": [[0.0, 0.0, 1.051], [0.0, 1.527, 3.152], [2.16, 3.054, 3.152], [2.16, 4.582, 1.051], [0.0, 0.0, 5.253], [0.0, 1.527, 7.355], [2.16, 3.054, 7.355], [2.16, 4.582, 5.253], [0.0, 6.109, 1.051], [0.0, 7.636, 3.152], [2.16, 9.164, 3.152], [2.16, 10.691, 1.051], [0.0, 6.109, 5.253], [0.0, 7.636, 7.355], [2.16, 9.164, 7.355], [2.16, 10.691, 5.253], [4.32, 0.0, 1.051], [4.32, 1.527, 3.152], [6.48, 3.054, 3.152], [6.48, 4.582, 1.051], [4.32, 0.0, 5.253], [4.32, 1.527, 7.355], [6.48, 3.054, 7.355], [6.48, 4.582, 5.253], [4.32, 6.109, 1.051], [4.32, 7.636, 3.152], [6.48, 9.164, 3.152], [6.48, 10.691, 1.051], [4.32, 6.109, 5.253], [4.32, 7.636, 7.355], [6.48, 9.164, 7.355], [6.48, 10.691, 5.253]]}, "structure_after_relaxing": {"cell_A": [[8.639, 0.0, 0.0], [0.0, 12.218, 0.0], [0.0, 0.0, 8.339]], "symbols": ["Cd", "S", "Cd", "S", "Cd", "Se", "Cd", "Se", "Cd", "S", "Cd", "S", "Cd", "Se", "Cd", "S", "Cd", "Se", "Cd", "Se", "Cd", "Se", "Cd", "Se", "Cd", "S", "Cd", "S", "Cd", "Se", "Cd", "Se"], "positions_A": [[0.001, -0.097, 1.101], [0.024, 1.505, 3.102], [2.097, 3.014, 3.067], [2.151, 4.62, 1.076], [0.067, -0.025, 5.15], [0.022, 1.509, 7.318], [2.158, 3.099, 7.361], [2.152, 4.62, 5.184], [0.065, 6.105, 1.102], [0.02, 7.702, 3.102], [2.16, 9.139, 3.121], [2.148, 10.696, 1.079], [0.0, 6.177, 5.15], [0.022, 7.693, 7.318], [2.154, 9.269, 7.298], [2.145, 10.687, 5.172], [4.321, -0.15, 1.056], [4.301, 1.524, 3.105], [6.547, 2.946, 3.123], [6.486, 4.629, 1.072], [4.252, -0.08, 5.202], [4.297, 1.511, 7.321], [6.48, 3.028, 7.299], [6.487, 4.622, 5.18], [4.252, 6.091, 1.108], [4.299, 7.7, 3.102], [6.479, 9.071, 3.068], [6.493, 10.697, 1.084], [4.319, 6.163, 5.144], [4.297, 7.691, 7.318], [6.484, 9.199, 7.359], [6.492, 10.698, 5.175]]}}, "superlattice_before_relaxing": {"cell_A": [[8.639, 0.0, 0.0], [0.0, 12.218, 0.0], [0.0, 0.0, 34.009]], "symbols": ["Al", "P", "Al", "Sb", "Al", "Sb", "Al", "Sb", "Al", "Sb", "Al", "Sb", "Al", "Sb", "Al", "Sb", "Al", "Sb", "Al", "Sb", "Al", "Sb", "Al", "Sb", "Al", "Sb", "Al", "Sb", "Al", "Sb", "Al", "Sb", "Al", "P", "Al", "Sb", "Al", "Sb", "Al", "Sb", "Al", "Sb", "Al", "Sb", "Al", "Sb", "Al", "Sb", "Al", "Sb", "Al", "Sb", "Al", "Sb", "Al", "Sb", "Al", "Sb", "Al", "Sb", "Al", "Sb", "Al", "Sb", "Cd", "S", "Cd", "S", "Cd", "Se", "Cd", "Se", "Cd", "S", "Cd", "S", "Cd", "Se", "Cd", "S", "Cd", "Se", "Cd", "Se", "Cd", "Se", "Cd", "Se", "Cd", "S", "Cd", "S", "Cd", "Se", "Cd", "Se", "Cd", "S", "Cd", "S", "Cd", "Se", "Cd", "Se", "Cd", "S", "Cd", "S", "Cd", "Se", "Cd", "S", "Cd", "Se", "Cd", "Se", "Cd", "Se", "Cd", "Se", "Cd", "S", "Cd", "S", "Cd", "Se", "Cd", "Se"], "positions_A": [[0.0, 0.131, 1.24], [0.0, 1.527, 3.25], [2.004, 2.926, 3.25], [2.135, 4.535, 1.115], [0.0, 0.131, 5.26], [0.0, 1.51, 7.583], [2.15, 3.054, 7.583], [2.135, 4.535, 5.384], [0.0, 6.105, 1.083], [0.0, 7.635, 3.25], [2.16, 9.17, 3.25], [2.128, 10.735, 1.108], [0.0, 6.105, 5.416], [0.0, 7.637, 7.583], [2.137, 9.206, 7.583], [2.128, 10.735, 5.391], [4.32, 0.003, 1.093], [4.32, 1.541, 3.25], [6.636, 2.926, 3.25], [6.504, 4.535, 1.115], [4.32, 0.003, 5.407], [4.32, 1.526, 7.583], [6.49, 3.054, 7.583], [6.504, 4.535, 5.384], [4.32, 6.069, 1.105], [4.32, 7.632, 3.25], [6.479, 9.17, 3.25], [6.512, 10.735, 1.108], [4.32, 6.069, 5.394], [4.32, 7.635, 7.583], [6.502, 9.206, 7.583], [6.512, 10.735, 5.391], [0.0, 0.131, 9.906], [0.0, 1.527, 11.916], [2.004, 2.926, 11.916], [2.135, 4.535, 9.781], [0.0, 0.131, 13.926], [0.0, 1.51, 16.249], [2.15, 3.054, 16.249], [2.135, 4.535, 14.05], [0.0, 6.105, 9.749], [0.0, 7.635, 11.916], [2.16, 9.17, 11.916], [2.128, 10.735, 9.774], [0.0, 6.105, 14.082], [0.0, 7.637, 16.249], [2.137, 9.206, 16.249], [2.128, 10.735, 14.057], [4.32, 0.003, 9.759], [4.32, 1.541, 11.916], [6.636, 2.926, 11.916], [6.504, 4.535, 9.781], [4.32, 0.003, 14.073], [4.32, 1.526, 16.249], [6.49, 3.054, 16.249], [6.504, 4.535, 14.05], [4.32, 6.069, 9.772], [4.32, 7.632, 11.916], [6.479, 9.17, 11.916], [6.512, 10.735, 9.774], [4.32, 6.069, 14.06], [4.32, 7.635, 16.249], [6.502, 9.206, 16.249], [6.512, 10.735, 14.057], [0.001, 12.121, 18.434], [0.024, 1.505, 20.435], [2.097, 3.014, 20.399], [2.151, 4.62, 18.408], [0.067, 12.193, 22.482], [0.022, 1.509, 24.65], [2.158, 3.099, 24.693], [2.152, 4.62, 22.516], [0.065, 6.105, 18.434], [0.02, 7.702, 20.434], [2.16, 9.139, 20.453], [2.148, 10.696, 18.411], [0.0, 6.177, 22.482], [0.022, 7.693, 24.651], [2.154, 9.269, 24.63], [2.145, 10.687, 22.504], [4.321, 12.068, 18.388], [4.301, 1.524, 20.437], [6.547, 2.946, 20.455], [6.486, 4.629, 18.405], [4.252, 12.138, 22.534], [4.297, 1.511, 24.653], [6.48, 3.028, 24.631], [6.487, 4.622, 22.513], [4.252, 6.091, 18.44], [4.299, 7.7, 20.434], [6.479, 9.071, 20.4], [6.493, 10.697, 18.416], [4.319, 6.163, 22.476], [4.297, 7.691, 24.65], [6.484, 9.199, 24.691], [6.492, 10.698, 22.507], [0.001, 12.121, 26.772], [0.024, 1.505, 28.773], [2.097, 3.014, 28.738], [2.151, 4.62, 26.747], [0.067, 12.193, 30.821], [0.022, 1.509, 32.989], [2.158, 3.099, 33.032], [2.152, 4.62, 30.854], [0.065, 6.105, 26.773], [0.02, 7.702, 28.773], [2.16, 9.139, 28.792], [2.148, 10.696, 26.75], [0.0, 6.177, 30.82], [0.022, 7.693, 32.989], [2.154, 9.269, 32.969], [2.145, 10.687, 30.843], [4.321, 12.068, 26.727], [4.301, 1.524, 28.776], [6.547, 2.946, 28.794], [6.486, 4.629, 26.743], [4.252, 12.138, 30.873], [4.297, 1.511, 32.991], [6.48, 3.028, 32.969], [6.487, 4.622, 30.851], [4.252, 6.091, 26.779], [4.299, 7.7, 28.773], [6.479, 9.071, 28.738], [6.493, 10.697, 26.755], [4.319, 6.163, 30.815], [4.297, 7.691, 32.989], [6.484, 9.199, 33.03], [6.492, 10.698, 30.846]]}, "superlattice_after_relaxing": {"cell_A": [[8.639, 0.0, 0.0], [0.0, 12.218, 0.0], [0.0, 0.0, 34.009]], "symbols": ["Al", "P", "Al", "Sb", "Al", "Sb", "Al", "Sb", "Al", "Sb", "Al", "Sb", "Al", "Sb", "Al", "Sb", "Al", "Sb", "Al", "Sb", "Al", "Sb", "Al", "Sb", "Al", "Sb", "Al", "Sb", "Al", "Sb", "Al", "Sb", "Al", "P", "Al", "Sb", "Al", "Sb", "Al", "Sb", "Al", "Sb", "Al", "Sb", "Al", "Sb", "Al", "Sb", "Al", "Sb", "Al", "Sb", "Al", "Sb", "Al", "Sb", "Al", "Sb", "Al", "Sb", "Al", "Sb", "Al", "Sb", "Cd", "S", "Cd", "S", "Cd", "Se", "Cd", "Se", "Cd", "S", "Cd", "S", "Cd", "Se", "Cd", "S", "Cd", "Se", "Cd", "Se", "Cd", "Se", "Cd", "Se", "Cd", "S", "Cd", "S", "Cd", "Se", "Cd", "Se", "Cd", "S", "Cd", "S", "Cd", "Se", "Cd", "Se", "Cd", "S", "Cd", "S", "Cd", "Se", "Cd", "S", "Cd", "Se", "Cd", "Se", "Cd", "Se", "Cd", "Se", "Cd", "S", "Cd", "S", "Cd", "Se", "Cd", "Se"], "positions_A": [[0.004, 0.296, 1.285], [0.001, 1.734, 3.265], [2.001, 3.138, 3.31], [2.13, 4.71, 1.174], [0.001, 0.328, 5.272], [0.001, 1.713, 7.591], [2.15, 3.258, 7.636], [2.135, 4.742, 5.44], [0.005, 6.262, 1.061], [-0.002, 7.838, 3.214], [2.162, 9.373, 3.302], [2.131, 10.933, 1.175], [0.0, 6.314, 5.4], [0.001, 7.842, 7.578], [2.139, 9.41, 7.632], [2.129, 10.935, 5.441], [4.317, 0.179, 1.098], [4.321, 1.757, 3.234], [6.64, 3.141, 3.307], [6.51, 4.715, 1.171], [4.32, 0.207, 5.395], [4.319, 1.727, 7.58], [6.49, 3.255, 7.629], [6.506, 4.742, 5.437], [4.316, 6.207, 1.115], [4.322, 7.832, 3.227], [6.478, 9.379, 3.314], [6.509, 10.94, 1.19], [4.32, 6.274, 5.387], [4.32, 7.839, 7.58], [6.502, 9.408, 7.64], [6.511, 10.936, 5.453], [0.001, 0.331, 9.905], [0.001, 1.739, 11.894], [2.006, 3.133, 11.973], [2.135, 4.743, 9.834], [0.004, 0.348, 13.88], [0.011, 1.696, 16.18], [2.154, 3.241, 16.366], [2.134, 4.724, 14.14], [0.0, 6.313, 9.747], [-0.001, 7.837, 11.917], [2.16, 9.372, 11.983], [2.129, 10.932, 9.829], [0.004, 6.31, 14.079], [0.007, 7.829, 16.235], [2.144, 9.373, 16.318], [2.124, 10.945, 14.132], [4.32, 0.203, 9.756], [4.321, 1.749, 11.902], [6.636, 3.135, 11.959], [6.505, 4.743, 9.822], [4.316, 0.22, 14.054], [4.308, 1.703, 16.242], [6.484, 3.2, 16.304], [6.507, 4.729, 14.119], [4.32, 6.276, 9.766], [4.321, 7.835, 11.908], [6.479, 9.377, 11.99], [6.511, 10.934, 9.834], [4.317, 6.26, 14.035], [4.313, 7.838, 16.182], [6.495, 9.36, 16.317], [6.515, 10.949, 14.141], [0.0, 12.047, 18.221], [0.025, 1.264, 20.386], [2.101, 2.769, 20.327], [2.155, 4.44, 18.328], [0.064, 11.981, 22.459], [0.021, 1.285, 24.64], [2.157, 2.883, 24.63], [2.151, 4.391, 22.438], [0.065, 6.028, 18.311], [0.022, 7.488, 20.436], [2.159, 8.919, 20.402], [2.153, 10.508, 18.32], [-0.0, 5.953, 22.476], [0.02, 7.472, 24.642], [2.153, 9.051, 24.588], [2.143, 10.468, 22.455], [4.322, 11.997, 18.215], [4.299, 1.28, 20.422], [6.544, 2.697, 20.393], [6.482, 4.47, 18.371], [4.251, 11.919, 22.532], [4.298, 1.292, 24.648], [6.48, 2.816, 24.581], [6.487, 4.392, 22.446], [4.251, 6.045, 18.286], [4.296, 7.486, 20.428], [6.479, 8.845, 20.327], [6.488, 10.505, 18.308], [4.319, 5.941, 22.464], [4.298, 7.468, 24.641], [6.483, 8.989, 24.633], [6.492, 10.477, 22.436], [0.001, 11.916, 26.789], [0.025, 1.264, 28.83], [2.097, 2.782, 28.685], [2.151, 4.393, 26.698], [0.06, 11.959, 30.914], [0.008, 1.378, 33.082], [2.158, 3.003, 33.036], [2.156, 4.413, 30.779], [0.064, 5.884, 26.77], [0.021, 7.481, 28.775], [2.157, 8.928, 28.758], [2.147, 10.48, 26.715], [-0.002, 5.945, 30.821], [0.01, 7.521, 32.994], [2.145, 9.178, 33.055], [2.141, 10.459, 30.823], [4.322, 11.859, 26.735], [4.3, 1.288, 28.807], [6.548, 2.714, 28.764], [6.486, 4.399, 26.713], [4.257, 11.889, 30.909], [4.311, 1.373, 32.987], [6.481, 2.985, 33.051], [6.483, 4.41, 30.806], [4.253, 5.875, 26.784], [4.298, 7.483, 28.787], [6.481, 8.855, 28.694], [6.494, 10.478, 26.71], [4.321, 5.95, 30.842], [4.308, 7.507, 33.049], [6.49, 9.13, 33.121], [6.495, 10.462, 30.815]]}, "run_times": ["r²SCAN+rVV10 relaxation of a strained layer in VASP, 2 runs (32 atoms): 1,449 to 1,768 s each on 16 vCPUs (AMD EPYC).", "r²SCAN and HSE06 levels of a strained layer in VASP, 2 runs (32 atoms): 860 to 1,979 s each on 16 vCPUs (AMD EPYC).", "r²SCAN levels of a strained layer, without and with spin–orbit coupling, in VASP, 2 runs (32 atoms): 715 to 716 s each on 16 vCPUs (AMD EPYC).", "r²SCAN relaxation of the superlattice in VASP (128 atoms): 5,019 s on 60 vCPUs (AMD EPYC)."]}